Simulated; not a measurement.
{"formula": "Li2PaSe3", "space_group": "Immm", "property": "magnetic ordering temperature, exchange couplings and magnons", "method": {"name": "r²SCAN linear response, with a classical Monte Carlo", "program": "The DFT code and UppASD 6.0.2", "known_error": "Our tests had too few crystals with such spins to give its error."}, "notes": ["These values belong to the calculated collinear order, which may well not be the real one, and another order would have others.", "The spins are turned slightly, with all the electrons free to relax, and the energy is mapped on E = −Σ J e·e over pairs of unit vectors, so a positive J favours parallel spins.", "The response is on a k-mesh of 125 points, with 132 empty bands and a smearing of 0.05 eV.", "The Curie–Weiss temperature is much rougher than an ordering temperature, and can have the wrong sign where couplings compete.", "With the same couplings, quantum spins S would have mean-field and Curie–Weiss temperatures (S + 1)/S times as large as these classical ones.", "The remaining notes are on the crystal's structure and ground state.", "Few compounds of Pa have been made, so a missing competing phase is likelier than usual.", "A partly filled 5f shell has several states in r²SCAN, and a calculation can end in one that is up to 0.1 eV per atom above the lowest, with another gap and another ranking of the magnetic orders.", "r²SCAN puts the filled 5f levels of protactinium too high and the empty ones too low, so the real gap may be much wider than r²SCAN's.", "With spin–orbit coupling a gap in r²SCAN+rVV10 is usually too narrow, so it needn't be nearer the real one than the gap without.", "r²SCAN+rVV10 can choose the wrong magnetic order, or give one to a crystal that really has none."], "caution": "Some of these results are doubtful; see the notes after them.", "structure": {"cell": {"a": 4.101, "b": 5.675, "c": 11.802}, "sites": [["Li", "4i", 0, 0, 0.3388], ["Pa", "2a", 0, 0, 0], ["Se", "2d", 0.5, 0, 0.5], ["Se", "4j", 0.5, 0, 0.1678]], "relaxed_in": "r²SCAN+rVV10", "starting_structure": "a calculated one, made by putting other elements into a structure from the Materials Project or the Crystallography Open Database and relaxing it with the learned potential PET-OMat"}, "values": {"neel_temperature_K": null}, "ground_state": {"method": "r²SCAN+rVV10", "program": "dft", "energy_above_hull_meV_per_atom": 0, "magnetic_order": "antiferromagnetic"}, "notes_on_the_results": {"notes": ["Because of the f moments of Pa, none of the figures below is given as a value.", "In this calculation it is an insulator. Its spins are Pa 1.02 μB, with what they induce around them. Spin–orbit coupling is left out, and the functional describes the f moments of Pa badly, so what follows may be far from the truth.", "The chief couplings in meV, each with the first atom's number of such neighbours and how their spins lie: Pa–Pa −0.74 (2 at 4.10 Å, opposed), −1.31 (2 at 5.68 Å, opposed), +0.09 (8 at 6.86 Å, half opposed), +0.08 (4 at 7.00 Å, parallel), −0.14 (2 at 8.20 Å, parallel), −0.01 (8 at 8.98 Å, half opposed).", "All of one atom's couplings add up to: Pa +4.17 meV. In such a sum each counts as positive where it favours this order. The model fades them out between 7 and 14 Å, and each sum is of the faded ones, though the chief couplings are given whole. In the model, parallel spins lie 3.8 meV per spin above this order, with the structure held.", "Cooled in UppASD, the model ends in a spiral or canted state, under 0.01 meV per spin below this order. That gain is 0.1% of the cooled state's energy. In that state the Pa–Pa pairs at 6.86 Å that are opposed in this order have a mean cosine of 0.00, and the Pa–Pa pairs at 6.86 Å that are parallel in this order have a mean cosine of 0.00.", "In a classical Monte Carlo (UppASD) the cooled state orders at 6.0 K, against 16 K in mean field. That state isn't the collinear order that was calculated, but is nearly level with it and has no net moment either. In one direction its order has next to no stiffness, since its layers or chains are hardly coupled or since couplings cancel, and a lone layer or chain of such spins never quite orders. So the Monte Carlo's figure is only an estimate: the temperature at which the order spreads across the finite sample that was simulated, or across one of its layers. Whether and where the real crystal orders would depend on its anisotropy and on quantum fluctuations, which are left out. The Curie–Weiss temperature is −14 K for these classical spins.", "In our tests this response put near neighbours' couplings up to about 4 meV too far in favour of the order that it started from. With couplings as weak as these, that can decide whether the order is stable, and raise its temperature and its magnons' energies and speeds.", "The remaining notes are on the crystal's structure and ground state.", "The crystal's relaxation began in space group C2/m with 6 atoms in the primitive cell, and ended within 0.03 Å of the higher symmetry of space group Immm.", "The ground state's moments on protactinium are the spins alone, without the orbital moments that spin–orbit coupling brings. The real moments on protactinium, and their order, may be quite different, or they may vanish."]}, "run_times": {"this_property": ["r²SCAN single point (12 atoms, 4×4×4 k-mesh, spin-polarised, light settings): 11 s on 16 vCPUs (Intel Xeon).", "r²SCAN single point with exchange couplings (12 atoms, 5×5×5 k-mesh, spin-polarised): 11 min on 16 vCPUs (Intel Xeon).", "UppASD, classical Heisenberg Monte Carlo temperature scan with the model's ground state and spin waves (2 spins and 84 couplings per cell, supercells of some thousands of spins): 33 s on 16 vCPUs (AMD EPYC).", "Together these used 3.2 vCPU-hours."]}}